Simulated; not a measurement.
{"formula": "BaHfCuAs3", "space_group": "Cmcm", "property": "orbital make-up of the electronic states", "method": {"name": "r²SCAN, with Löwdin's projections of the states", "program": "our DFT code", "known_error": "In our tests on 61 crystals, our DFT code and VASP agreed within 0.05 eV on a centre and 1 point on a share nine times in ten, but another choice of orbitals often changes a share by 10 to 60% of itself, and typically moves a centre by 0.1 eV, or by 0.3 for an early metal's d and 0.7 for a metal's p."}, "notes": ["Our DFT code projects the states on free atoms' orbitals, made orthogonal by Löwdin's method, and our own script averages over energy, so counts and shares are approximate.", "A shell's centre is the mean energy of the middle 80% of its filled states, over all its element's atoms, and its marks are the means around their 10% and 90% points. Its count includes its share of the bonds, so a formally empty shell has one too.", "Energies are from the Fermi level, and states are counted down to −12 eV, or −17 for Ba 5p, Hf 5d, As 4s and As 4p. A shell may have gaps between its marks, so its centre is a mean and needn't be a level. Weight in a distant band can pull a mark far out, and the centre too.", "Densities of states are of both spins, and are converged to about 5%, except beside narrow peaks and in dips. Those at the Fermi level are averaged over about 0.1 eV, so beside a steep edge they take in its tail.", "The rest of the states lies in shells that aren't named, such as most elements' outer s, or in no orbital, as between the atoms. Most metals' empty p shells aren't projected on, so their neighbours' counts and shares take in part of that weight.", "The empty d shell of Ba is projected on for the shares, and not for the counts.", "The d shell of Ba is wide enough to take in part of the neighbours' states, so its weight at the Fermi level can be too high.", "These states are calculated without spin–orbit coupling, which would split Ba 5p and Hf 5d."], "structure": {"cell": {"a": 4.142, "b": 15.726, "c": 8.859}, "sites": [["Ba", "4c", 0, 0.2475, 0.25], ["Hf", "4a", 0, 0, 0], ["Cu", "4c", 0, 0.4791, 0.25], ["As", "4c", 0, 0.9019, 0.25], ["As", "8f", 0, 0.3918, 0.598]], "relaxed_in": "r²SCAN", "starting_structure": "a calculated one from the Alexandria database"}, "values": {"filled_shells": {"Ba 5p": {"electrons_per_atom": 6.0, "centre_eV": -13.7, "lower_mark_eV": -14.1, "upper_mark_eV": -12.6}, "Hf 5d": {"electrons_per_atom": 2.8, "centre_eV": null, "lower_mark_eV": null, "upper_mark_eV": -1.2}, "Cu 3d": {"electrons_per_atom": 9.7, "centre_eV": -3.36, "lower_mark_eV": -4.4, "upper_mark_eV": -1.8}, "As 4s": {"electrons_per_atom": 1.7, "centre_eV": -10.78, "lower_mark_eV": -12.5, "upper_mark_eV": -6.8}, "As 4p": {"electrons_per_atom": 4.1, "centre_eV": -2.8, "lower_mark_eV": -5.3, "upper_mark_eV": -0.8}}, "states_at_the_fermi_level_per_eV_per_atom": 0.17, "mean_states_per_eV_per_atom_in_ranges_from_the_fermi_level": {"−1.5 to 0 eV": 0.48, "−0.3 to 0 eV": 0.26, "0 to 0.3 eV": 0.1, "0 to 1.5 eV": 0.27}, "shares_at_the_fermi_level_percent": {"As 4p": 66, "Hf 5d": 13, "Cu 3d": 10, "Ba 5d": 7, "As 4s": 1, "the rest": 4}, "states_at_the_fermi_level_per_eV_per_atom_of_its_element": {"Ba 5d": 0.072, "Hf 5d": 0.13, "Cu 3d": 0.11, "As 4s": 0.003, "As 4p": 0.23}}, "ground_state": {"method": "r²SCAN", "program": "our DFT code", "energy_above_hull_meV_per_atom": 20, "magnetic_order": "none"}, "notes_on_the_results": {"notes": ["Part of Hf 5d lies far down, among the s bands, which pull its lower mark down to −9.0 eV, and can pull its centre too, which comes out at −3.16 eV, so neither is given as a value.", "Within 1.5 eV of the Fermi level the density of states, per eV and atom and averaged over about 0.1 eV, is highest (0.90) at the lower end of that range. Within 1.5 eV of the Fermi level it is lowest (0.093) at +0.25 eV."]}, "run_times": {"this_property": ["Our DFT code, r²SCAN single point with density of states, 2 runs (12 atoms, 324 k-points, 2,048-point k-mesh for the density of states): 1.7 to 2.6 min each on 16 vCPUs (Intel Xeon).", "Of these, the runs added for the analysis of the shells (methods run: r²SCAN) used 28 vCPU-minutes.", "Of these, the runs added for the analysis of the Fermi level (methods run: r²SCAN) used 42 vCPU-minutes.", "A calculation may also rest on runs that weren't added for it."]}}